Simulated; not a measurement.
{"formula": "La2Pd4GaSn", "space_group": "P-3m1", "property": "orbital make-up of the electronic states", "method": {"name": "r²SCAN, with Löwdin's projections of the states", "program": "our DFT code", "known_error": "In our tests on 61 crystals, our DFT code and VASP agreed within 0.05 eV on a centre and 1 point on a share nine times in ten, but another choice of orbitals often changes a share by 10 to 60% of itself, and typically moves a centre by 0.1 eV, or by 0.3 for an early metal's d and 0.7 for a metal's p."}, "notes": ["Our DFT code projects the states on free atoms' orbitals, made orthogonal by Löwdin's method, and our own script averages over energy, so counts and shares are approximate.", "A shell's centre is the mean energy of the middle 80% of its filled states, over all its element's atoms, and its marks are the means around their 10% and 90% points. Its count includes its share of the bonds, so a formally empty shell has one too.", "Energies are from the Fermi level, and states are counted down to −12 eV, or −17 for La 5d, Ga 4s, Ga 4p, Sn 5s and Sn 5p. A shell may have gaps between its marks, so its centre is a mean and needn't be a level. Weight in a distant band can pull a mark far out, and the centre too.", "Densities of states are of both spins, and are converged to about 5%, except beside narrow peaks and in dips. Those at the Fermi level are averaged over about 0.1 eV, so beside a steep edge they take in its tail.", "The rest of the states lies in shells that aren't named, such as most elements' outer s, or in no orbital, as between the atoms. Most metals' empty p shells aren't projected on, so their neighbours' counts and shares take in part of that weight.", "The d shell of La is wide enough to take in part of the neighbours' states, so its weight in the filled states and at the Fermi level can be too high.", "The f shell of La is empty in the free atom, so its count is mixed in from other states, and its weight in the filled states and at the Fermi level depends much on the projection.", "These states are calculated without spin–orbit coupling, which would split Sn 5p."], "values": {"filled_shells": {"La 5d": {"electrons_per_atom": 2.0, "centre_eV": -2.54, "lower_mark_eV": -5.9, "upper_mark_eV": -0.4}, "La 4f": {"electrons_per_atom": 0.2, "centre_eV": -2.34, "lower_mark_eV": -4.3, "upper_mark_eV": -0.3}, "Pd 4d": {"electrons_per_atom": 9.3, "centre_eV": -3.29, "lower_mark_eV": -4.5, "upper_mark_eV": -2.2}, "Ga 4s": {"electrons_per_atom": 1.2, "centre_eV": -6.63, "lower_mark_eV": -7.7, "upper_mark_eV": -1.9}, "Ga 4p": {"electrons_per_atom": 2.1, "centre_eV": -2.66, "lower_mark_eV": -4.7, "upper_mark_eV": -0.4}, "Sn 5s": {"electrons_per_atom": 1.3, "centre_eV": -7.94, "lower_mark_eV": -8.9, "upper_mark_eV": -2.6}, "Sn 5p": {"electrons_per_atom": 2.8, "centre_eV": -2.86, "lower_mark_eV": -5.1, "upper_mark_eV": -0.3}}, "states_at_the_fermi_level_per_eV_per_atom": 0.58, "mean_states_per_eV_per_atom_in_ranges_from_the_fermi_level": {"−1.5 to 0 eV": 0.49, "−0.3 to 0 eV": 0.54, "0 to 0.3 eV": 0.6, "0 to 1.5 eV": 0.56}, "shares_at_the_fermi_level_percent": {"La 5d": 28, "Pd 4d": 21, "Sn 5p": 19, "Ga 4p": 15, "La 4f": 3, "Ga 4s": 1, "Sn 5s": 1, "the rest": 12}, "states_at_the_fermi_level_per_eV_per_atom_of_its_element": {"La 5d": 0.66, "La 4f": 0.08, "Pd 4d": 0.24, "Ga 4s": 0.045, "Ga 4p": 0.7, "Sn 5s": 0.029, "Sn 5p": 0.86}}, "structure": {"cell": {"a": 4.553, "c": 9.538}, "sites": [["La", "2d", "1/3", "2/3", 0.2459], ["Pd", "2d", "1/3", "2/3", 0.5778], ["Pd", "2d", "1/3", "2/3", 0.9342], ["Ga", "1a", 0, 0, 0], ["Sn", "1b", 0, 0, 0.5]], "relaxed_in": "r²SCAN", "starting_structure": "a calculated one from the Open Quantum Materials Database"}, "ground_state": {"method": "r²SCAN", "program": "our DFT code", "energy_above_hull_meV_per_atom": 48, "magnetic_order": "none"}, "notes_on_the_results": {"notes": ["Within 1.5 eV of the Fermi level the density of states, per eV and atom and averaged over about 0.1 eV, is highest (0.94) at +0.75 eV. It stays above half of that from −0.93 to +1.03 eV. Within 1.5 eV of the Fermi level it is lowest (0.20) at the upper end of that range."]}, "run_times": {"this_property": ["Our DFT code, r²SCAN single point with density of states (8 atoms, 324 k-points, 2,023-point k-mesh for the density of states): 19 s on 16 vCPUs (AMD EPYC)."]}}